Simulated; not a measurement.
{"material": "amorphous B₀.₆P₀.₄O₁.₉ on monolayer WSe₂", "family": "amorphous insulators on monolayer channels", "design": {"channel": "WSe2", "host": "B", "guest": "P", "share": 0.4, "nitrogen": 0}, "what": "band alignment of amorphous B₀.₆P₀.₄O₁.₉ and monolayer WSe₂, as the mean of 16 stacks", "method": "A stack is periodic, with one perfect trigonal prismatic sheet of 12 formula units between the two faces of a film of the insulator. The film was melted and quenched alone by the learned potential PET-MAD, with every mass set to 25 u, and four hydrogens on each face, which extra anions balance (two H₂O in an oxide). Restraints kept it within 21 Å, the anions apart, and each hydrogen on an anion near its face. That potential, with D3's dispersion, laid the sheet on the film and set the stack's height. Then r²SCAN+rVV10 relaxed its atoms for up to about eight steps at Γ, and r²SCAN at one other k-point lined up the sheet and the film's middle by the potentials at their atoms. The insulator's edges are medians over 6 cells of the glass alone, which PET-MAD quenched and r²SCAN relaxed. They are from PBE0 with 1/ε∞ of exact exchange, in one snapshot of PET-MAD's zero-point and 300 K vibrations. The sheet is cut from the 2H crystal, as r²SCAN+rVV10 relaxes that. Its edges are the free sheet's in HSE06, each moved as spin–orbit coupling moves r²SCAN's. The code is our DFT code, but for the crystal, the spin–orbit shifts and the glass's ε∞, which are VASP's. The optical permittivity is from r²SCAN in VASP.", "check_against_measurements": {"summary": "This method failed its check, against 20 barriers for holes by photoemission on MoS₂ and WS₂ of one or more layers. A change of insulator was 1.31 eV off (root mean square), where 0.5 was allowed and predicting no change gives 1.28. The values were 1.0 eV off, and the worst, one each of TiO₂ and ZnO, 2.5 eV. Three changes of channel on silica were 0.95 eV off, against 0.57. Six conduction edges by internal photoemission were from 0.4 eV too low to 1.4 eV too high. These figures are from before hydrogen was tethered to the anions in the melt. The channel's gap, which the barrier for electrons subtracts, is unchecked, as are the density, the permittivity and the bonds.", "properties": {}}, "caveats": ["The barriers rest on the dipoles of the film's faces, which the potential and the assumed amount of hydrogen set, and the standard errors leave that out. The potential feels no long-range field, and nothing keeps a film unpolarised. So a stack's barriers are for the film's middle, between faces whose own can differ by 2 eV. An insulator that is grown on a sheet may meet it quite differently, and its screening of the sheet's gap isn't included.", "A stack has a gap if r²SCAN gives it over 0.3 eV at its one k-point. The others are averaged in, and the mean is unsound if they are the majority.", "By our own rule, a cell is partly crystallised if its cations' strongest Bragg peak is over half a perfect crystal's. Glassy ones have 0.15 to 0.4 of it, and some lie between.", "The hybrid's gaps of these glasses can miss those of real films by about 2 eV either way. Silica's is 9.9 eV against a measured 8.9 (Afanas'ev and Stesmans, 2000).", "The quick quench leaves defects in some films, such as molecules of water, or silicon with under four anions."], "percent_of_stacks_with_a_gap": 75.0, "channel_gap_ev": 1.763, "values": {"electron_barrier_ev": 2.695, "hole_barrier_ev": 5.42, "insulator_gap_ev": 9.878, "density_g_cm3": 1.891, "optical_permittivity": 2.042}, "standard_errors_of_sampling": {"electron_barrier_ev": 0.3, "hole_barrier_ev": 0.331, "insulator_gap_ev": 0.225, "density_g_cm3": 0.022, "optical_permittivity": 0.021}, "standard_deviation_between_stacks_ev": 1.16, "with_the_glass_edges_from": {"r2scan": {"electron_barrier_ev": 1.584, "hole_barrier_ev": 2.704}, "hse06": {"electron_barrier_ev": 1.79, "hole_barrier_ev": 3.592}, "dielectric_dependent_pbe0_at_rest": {"electron_barrier_ev": 3.023, "hole_barrier_ev": 5.632}}, "partly_crystallised_but_counted_with_the_rest": {"stacks": "0 of 16", "cells_of_the_glass": "0 of 6"}, "estimate_for_four_sheets": {"how": "No such stack was calculated. Four free sheets' edges are placed by the potentials at their outermost sheet's atoms, in the monolayer's line-up. They are from a 6×6 k-mesh, which can widen the gap by about 0.1 eV.", "electron_barrier_ev": 2.811, "hole_barrier_ev": 5.477, "channel_gap_ev": 1.59}, "definitions": "The barrier for holes is the channel's valence edge less the insulator's, and that for electrons is the insulator's conduction edge less the channel's. By our own rule, the glass's valence edge passes over one filled level for every 20 anions, which in oxides usually puts it 0.2 to 0.7 eV under the highest, and with nitrogen can put it further. Its conduction edge passes over up to as many empty levels that are spread over fewer than ten atoms.", "run_times": ["r²SCAN and HSE06 on the channel in our DFT code, 2 runs (3 to 12 atoms): 24 to 45 s each on 16 vCPUs (AMD EPYC, Intel Xeon).", "melt, quench and vibrations of the glass with PET-MAD, 6 runs (116 atoms): 2,556 to 2,947 s each on 4 vCPUs (AMD EPYC).", "r²SCAN relaxation of the glass in our DFT code, 6 runs (116 atoms): 564 to 1,702 s each on 16 vCPUs (AMD EPYC).", "levels of the glass in our DFT code, once with HSE06 and twice with dielectric-dependent PBE0, 6 runs (116 atoms): 204 to 500 s each on 16 vCPUs (AMD EPYC).", "melt and quench of the film with PET-MAD, 16 runs (157 atoms): 1,180 to 2,728 s each on 4 vCPUs (AMD EPYC, Intel Xeon).", "relaxation of the sheet on the film with PET-MAD and D3, 16 runs (193 atoms): 499 to 856 s each on 4 vCPUs (AMD EPYC).", "r²SCAN+rVV10 relaxation of the stack in our DFT code, 16 runs (193 atoms): 77 to 169 s each on 16 vCPUs (AMD EPYC, Intel Xeon)."]}